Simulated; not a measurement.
{"series": "Capture at the levels of Sn_Ga–O_i in β-Ga₂O₃", "what_changes": "the charge", "about": "These values are gathered from the members' own records, and the series may have further members that aren't given here. A pair of members is compared in the methods that have both. The methods disagree on it if two put it in opposite orders, each by more than any stated margin, and it's otherwise too close to tell if one is within that margin. Signs are counted likewise. A percentage is null where the mean size is within the margin. Agreement between methods doesn't show that they're right.", "quantities": [{"quantity": "the level above the valence band, in eV", "methods_and_checks": ["DFT, in supercells of 120 to 224 sites, with the screened hybrid HSE06, r²SCAN with 1/ε∞ of exact exchange (DD-r²SCAN), the middle-range hybrid HISS and plain r²SCAN. Each has its own band edges and its own curves, along the line between the two charges' minima. A small v is a vacancy. HSE06's levels passed their lab check, missing 55 measured ones, mostly in Si, Ge and GaN, by 0.13 eV on average (10% of the gap), while HISS's and r²SCAN's failed it. HSE06's differences within a host missed by 0.14 eV, nearly their own mean size, its only three in oxides were about 0.4 eV too shallow, and no gate oxide or silicon nitride was checked."], "members": [{"member": "(+2/+1)", "note": "It lies on site 2 of Ga's 2 kinds (6 O at a mean 2.00 Å in the crystal). Its own record has further notes.", "HSE06": 1.1, "DD-r²SCAN": 1.8, "HISS": 1.69, "r²SCAN": 0.28}, {"member": "(0/-1)", "note": "It lies on site 2 of Ga's 2 kinds (6 O at a mean 2.00 Å in the crystal). 0 is never the stable charge.", "HSE06": 2.46, "DD-r²SCAN": 3.26, "HISS": 3.12, "r²SCAN": 1.68}], "agreement": {"margin": 0.03, "all methods": {"on_each_member's_sign": {"disagree": 0}, "on_each_pair's_order": {"disagree": 0}}, "DD-r²SCAN against HSE06": {"on_each_member's_sign": {"disagree": 0}, "on_each_pair's_order": {"disagree": 0}, "mean_difference": 0.75, "mean_absolute_difference_as_percent_of_the_mean_size": 42.1, "mean_absolute_difference_in_changes_between_members_as_percent_of_their_mean_size": 7.4}, "HISS against HSE06": {"on_each_member's_sign": {"disagree": 0}, "on_each_pair's_order": {"disagree": 0}, "mean_difference": 0.625, "mean_absolute_difference_as_percent_of_the_mean_size": 35.1, "mean_absolute_difference_in_changes_between_members_as_percent_of_their_mean_size": 5.1}, "r²SCAN against HSE06": {"on_each_member's_sign": {"disagree": 0}, "on_each_pair's_order": {"disagree": 0}, "mean_difference": -0.8, "mean_absolute_difference_as_percent_of_the_mean_size": 44.9, "mean_absolute_difference_in_changes_between_members_as_percent_of_their_mean_size": 2.9}}}, {"quantity": "the mean of the two charges' relaxation energies, in eV", "methods_and_checks": ["DFT, in supercells of 120 to 224 sites, with the screened hybrid HSE06, r²SCAN with 1/ε∞ of exact exchange (DD-r²SCAN), the middle-range hybrid HISS and plain r²SCAN. Each has its own band edges and its own curves, along the line between the two charges' minima. A small v is a vacancy. These missed their lab check: 20 in HSE06, mostly in GaN, were too large by 0.17 eV on average (53% of their mean), as an offset and not a factor, though changes within a host were good to 28%."], "members": [{"member": "(+2/+1)", "note": "It lies on site 2 of Ga's 2 kinds (6 O at a mean 2.00 Å in the crystal). Its own record has further notes. r²SCAN's rests on an extended curve.", "HSE06": 1.62, "DD-r²SCAN": 1.76, "HISS": 1.84, "r²SCAN": 1.38}, {"member": "(0/-1)", "note": "It lies on site 2 of Ga's 2 kinds (6 O at a mean 2.00 Å in the crystal). 0 is never the stable charge.", "HSE06": 1.87, "DD-r²SCAN": 2.04, "HISS": 2.11, "r²SCAN": 1.59}], "agreement": {"margin": 0.03, "all methods": {"on_each_member's_sign": {"disagree": 0}, "on_each_pair's_order": {"disagree": 0}}, "DD-r²SCAN against HSE06": {"on_each_member's_sign": {"disagree": 0}, "on_each_pair's_order": {"disagree": 0}, "mean_difference": 0.155, "mean_absolute_difference_as_percent_of_the_mean_size": 8.9, "mean_absolute_difference_in_changes_between_members_as_percent_of_their_mean_size": 12.0}, "HISS against HSE06": {"on_each_member's_sign": {"disagree": 0}, "on_each_pair's_order": {"disagree": 0}, "mean_difference": 0.23, "mean_absolute_difference_as_percent_of_the_mean_size": 13.2, "mean_absolute_difference_in_changes_between_members_as_percent_of_their_mean_size": 8.0}, "r²SCAN against HSE06": {"on_each_member's_sign": {"disagree": 0}, "on_each_pair's_order": {"disagree": 0}, "mean_difference": -0.26, "mean_absolute_difference_as_percent_of_the_mean_size": 14.9, "mean_absolute_difference_in_changes_between_members_as_percent_of_their_mean_size": 16.0}}}, {"quantity": "the classical barrier to capturing an electron, in eV, where the level is in the gap and the curves give one under 2.5", "methods_and_checks": ["DFT, in supercells of 120 to 224 sites, with the screened hybrid HSE06, r²SCAN with 1/ε∞ of exact exchange (DD-r²SCAN), the middle-range hybrid HISS and plain r²SCAN. Each has its own band edges and its own curves, along the line between the two charges' minima. A small v is a vacancy. These missed their lab check: half of 16 in HSE06 were 0.12 to 2.3 eV where the measured activation energy is under 0.09, so a high one doesn't show that the real capture is slow."], "members": [{"member": "(+2/+1)", "note": "It lies on site 2 of Ga's 2 kinds (6 O at a mean 2.00 Å in the crystal). Its own record has further notes."}, {"member": "(0/-1)", "note": "It lies on site 2 of Ga's 2 kinds (6 O at a mean 2.00 Å in the crystal). 0 is never the stable charge.", "HSE06": 0.01, "DD-r²SCAN": 0.0, "HISS": 0.0, "r²SCAN": 0.03}]}, {"quantity": "the classical barrier to capturing a hole, in eV, where the level is in the gap and the curves give one under 2.5", "methods_and_checks": ["DFT, in supercells of 120 to 224 sites, with the screened hybrid HSE06, r²SCAN with 1/ε∞ of exact exchange (DD-r²SCAN), the middle-range hybrid HISS and plain r²SCAN. Each has its own band edges and its own curves, along the line between the two charges' minima. A small v is a vacancy. These missed their lab check: half of 16 in HSE06 were 0.12 to 2.3 eV where the measured activation energy is under 0.09, so a high one doesn't show that the real capture is slow."], "members": [{"member": "(+2/+1)", "note": "It lies on site 2 of Ga's 2 kinds (6 O at a mean 2.00 Å in the crystal). Its own record has further notes. DD-r²SCAN's and r²SCAN's rest on an extended curve.", "HSE06": 0.03, "DD-r²SCAN": 0.0, "HISS": 0.0}, {"member": "(0/-1)", "note": "It lies on site 2 of Ga's 2 kinds (6 O at a mean 2.00 Å in the crystal). 0 is never the stable charge. HSE06's, DD-r²SCAN's, HISS's and r²SCAN's rest on an extended curve.", "r²SCAN": 0.03}]}]}